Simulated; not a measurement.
{"title": "H₂O breaking the Ge–Si dimer bond of (*Si)₂(*SiH)Ge(OH), on Si₀.₅Ge₀.₅(100)-(2×1), with one H on each dimer atom, at site 3", "sort": "cleavage of a dimer bond", "process": "chemical etching, by neutral molecules or atoms in a vacuum, with no ions, light or solvent", "equation": "(*Si)₂(*SiH)Ge(OH) + H₂O(g) → (*Si)₂Ge(OH)₂ + *SiH₂", "notation": "A star marks an atom that is bound to the rest of the solid, a dot a dangling bond, and (g) one molecule or atom in the gas.", "surface": "Si₀.₅Ge₀.₅(100)-(2×1), with one H on each dimer atom. On the reacting Ge atom, OH took the place of H.", "molecules": ["H₂O, water"], "series": [{"series": "A molecule breaks one of a surface atom's bonds (the etchant: H₂O; the surface: Si₀.₅Ge₀.₅(100)-(2×1), with one H on each dimer atom; the site: 3; the bond: to *SiH (a dimer bond); the atom's end groups: (OH); the atom's bonds to the solid: 3)", "what_changes": "the proton's relay", "here": "none"}, {"series": "A molecule breaks one of a surface atom's bonds (the etchant: H₂O; the proton's relay: none; the surface: Si₀.₅Ge₀.₅(100)-(2×1), with one H on each dimer atom; the site: 3; the atom's end groups: (OH); the atom's bonds to the solid: 3; the kind of bond: one to the solid)", "what_changes": "the bond", "here": "to *SiH (a dimer bond)"}, {"series": "A molecule breaks one of a surface atom's bonds (the etchant: H₂O; the proton's relay: none; the surface: Si₀.₅Ge₀.₅(100)-(2×1), with one H on each dimer atom; the site: 3; the bond: to *SiH (a dimer bond); the atom's bonds to the solid: 3)", "what_changes": "the atom's end groups", "here": "(OH)"}, {"series": "A molecule breaks one of a surface atom's bonds (the etchant: H₂O; the proton's relay: none; the atom's end groups: (OH); the atom's bonds to the solid: 3; the kind of bond: one to the solid)", "what_changes": "the surface and its site, and where an atom has unlike bonds the one that breaks", "here": "Si₀.₅Ge₀.₅(100)-(2×1), with one H on each dimer atom; site 3; (*Si)₂(*SiH)Ge(OH); bond to *SiH (a dimer bond)"}, {"series": "A molecule breaks one of a surface atom's bonds (the etchant: H₂O; the proton's relay: none; the surface: Si₀.₅Ge₀.₅(100)-(2×1), with one H on each dimer atom; the site: 3; the atom's end groups at first: (OH); the kind of bond: one to the solid; the earlier steps' gas: H₂O)", "what_changes": "the number of earlier steps on that atom, and where an atom has unlike bonds the one that breaks", "here": "0, (*Si)₂(*SiH)Ge(OH), bond to *SiH (a dimer bond)"}], "method": {"slab": "The slab was cut from the bulk crystal, with 7 atomic layers and an H-capped back. The lowest 2 layers and their H are held. For this record DFT relaxed all but the 32 held atoms of the slab's 81 (Ge₂₈Si₂₈H₂₄O), in a periodic cell of 11.07 by 11.07 Å at 90° (1.22 nm²) that is 25 Å high. The cell's sides and the held atoms' places were set beforehand, with our DFT code, another plane-wave PAW code.", "dft": "Plane-wave PAW DFT in VASP 6.6.1, with a cutoff of 500 eV, a 2×2 mesh of k-points shifted from Γ by 0.5 and 0.5 of a step, Gaussian smearing of 0.01 eV and a dipole correction. Each gas is one molecule in a box, at the same cutoff. The PAW datasets are VASP's Ge_GW, Ge_d, H_GW, O_GW_new and Si, whose projectors are applied in real space on slabs. Of an element's two, the one with the d shell as valence is for its atoms in the bonds that the search named, those that leave, those bound to N, O or F before the step, and a gas's. Structures were converged on r²SCAN+rVV10's own forces, to 0.03 eV/Å unless a doubt says otherwise, by our optimiser, in which a learned potential only chooses the next point. Each energy is then a single point from a fresh start, with its total moment held at a whole number. Where a closed shell on a slab had orbitals that polarise easily, or a narrow gap, a start with opposed moments was tried too, and a triplet if that won, if the gap was narrow or, in r²SCAN+rVV10, if one atom had filled and empty levels close together. A molecule with a small gap was tried at other total moments. Other methods began from r²SCAN+rVV10's moments, and on a slab kept an open shell's total. The lowest state is given, and that search can miss a lower one. The values in HSE06-D3(BJ), rev-vdW-DF2 and RPBE are such single points on r²SCAN+rVV10's structures, and not those methods' own minima or saddles. RPBE has no dispersion term, so can put a state that dispersion binds, as it does a large adsorbed molecule, far too high. Short launches in RPBE start each run, seed its spins, and print the charges of r²SCAN+rVV10's orbitals, which they then hold still. Their energies and forces, of which VASP can warn, aren't used. HSE06's exact exchange is on VASP's coarser grid (PRECFOCK = Fast), which by an estimate puts about 1% of such cases off by 0.02 to 0.05 eV, or over 10% of a small value.", "search": "Paths were searched with the potential PET-MAD (PET-MAD-S 1.6, learned from r²SCAN without spin), with D3(BJ) added. From 1 choice of reacting atoms it relaxed 112 poses with the bonds half made, tried to climb from 16 of them to saddles, and drove the bonds from 10 other starts, and found 24 paths, repeats included. 5 of the lowest paths were then tried in DFT. The record gives one that runs downhill from the gas if there is one, and otherwise the lowest, preferring those without side reactions. Each saddle has a negative curvature in DFT, and was followed down on both sides. A lower path, or another reaction altogether, may exist. Any barrier between the gas and the path's start wasn't searched for in DFT. Beside those counts, a second search from 36 new starts, with another learned potential, offered DFT two further paths. The path that is given came from it. The lowest product was also sought by a second search, from new starts.", "clusters": "A value “on a cluster” is the slab's in HSE06-D3(BJ), plus the named method's less HSE06-D3(BJ)'s on H16Ge5O2Si4, which is cut from each structure around the reacting atoms, with H on its 12 cut bonds. A gas is its own cluster. Those runs are PySCF's, all-electron and scalar-relativistic (X2C), with density fitting and no counterpoise correction. The functionals are in x2c-TZVPPall with added diffuse functions, and the VV10 and rVV10 terms are evaluated on densities that were converged without them. Whatever the cluster leaves out, such as most of a molecule's binding by dispersion, stays the hybrid's. As a test of the cut, the change from r²SCAN+rVV10 to HSE06-D3(BJ) in the barrier differs by 0.00 eV between cluster and slab, or 0% of that value. In six steps of deposition, ωB97M-V's values on a cluster lay a mean 0.07 eV (6%) from its values on the whole slab in our DFT code, mostly binding more, and 0.19 eV (25%) for one adsorption.", "zero_point_terms": "They are harmonic, from the vibrations of 12 atoms at and around the reacting bonds, with all the others held. DFT's are from central differences of 0.03 Å, which soften the turning of an X–H, so that a free H₂'s or HF's reads up to about 200i cm⁻¹. "}, "known_errors": ["Where 17 saddles from the same search were set against experiments, mostly for small molecules on silicon and metals, r²SCAN+rVV10's energy from the gas was off by 0.38 eV on average (70% of their mean size), and too low in 16. Against seven measured activation energies of eliminations from silanes, halodisilanes and germanes in the gas, r²SCAN+rVV10 with zero-point terms was off by 0.18 eV on average (8%), and missed our mark on the changes between like reactions (0.28 eV off, or about 100% of their mean size). On those molecules ωB97M-V (7%) and CCSD(T) (5%) met our marks. The highest step of one atom's removal didn't predict the measured activation energies of eight whole etches of Si and SiO₂, and missed our mark. Three of those, all by halogens or their atoms, had a stage for which no path to a stable product was found, and the other five were off by 0.8 eV on average (about 80%). These checks, and any counts of repeated searches, are from calculations in our DFT code, another code. The quickest 26 of 28 steps that were searched afresh in both codes had the same sort of outcome, though in one a search found only a part of the path. Their r²SCAN+rVV10 barriers and other energies differed by a mean 0.018 eV (under 2%), and by at most 0.05 eV but for two reaction energies (0.13 and 0.28 eV), whose searches probably found different products. The other 2 weren't compared.", "In a random 44 steps with a whole barrier, a harder search from another seed moved that by a mean 0.04 eV (3%), and lowered no highest saddle by over 0.05 eV, but in two it found only a barrier 0.3 or 0.5 eV (5 or 48%) higher. Of eight with a partial or stray path, it lowered one by 1.05 eV (75% of those barriers' mean). Of 11 with no barrier, it gave a saddle in one. ", "Energies are electronic ones, extrapolated to no smearing, with no zero-point, thermal or entropy terms and no spin–orbit coupling. They hold for this slab and coverage, and the slab's size wasn't varied for this case."], "doubts": ["The alloy is one random arrangement, with each layer half Ge and every dimer Si–Ge, whereas Ge gathers at a real face."], "reacting_bonds": {"mechanism_searched": "The reacting Ge atom gains OH, and the Si atom from which it parts gains H.", "site_and_mechanism": "directly", "bonds_to_form": ["Ge50–O82", "Si53–H83"], "bonds_to_break": ["O82–H83", "Ge50–Si53"]}, "outcome": "One saddle was found on the path.", "values": [{"quantity": "barrier", "definition": "The energy of the saddle less that of the adsorbed complex. The path itself starts 0.08 eV above the latter, and no barrier between those two was calculated.", "eV": {"r²SCAN+rVV10": 1.47, "HSE06-D3(BJ)": 1.5, "rev-vdW-DF2": 1.38, "RPBE": 1.48, "ωB97M-V on a cluster": 1.56}, "agreement": "The slab's 3 methods with dispersion span 0.12 eV, or 8% of r²SCAN+rVV10's value.", "zero_point_term_to_add_eV": {"r²SCAN+rVV10": -0.03}}, {"quantity": "saddle's energy from the gas", "definition": "The energy of the saddle less that of the reactants apart. It's negative where the saddle lies below the gas's level.", "eV": {"r²SCAN+rVV10": 0.95, "HSE06-D3(BJ)": 1.02, "rev-vdW-DF2": 0.9, "RPBE": 1.42, "ωB97M-V on a cluster": 1.08}, "agreement": "The slab's 3 methods with dispersion agree on the sign, and span 0.12 eV, or 13% of r²SCAN+rVV10's value. RPBE, without dispersion, has the same sign as r²SCAN+rVV10.", "zero_point_term_to_add_eV": {"r²SCAN+rVV10": 0.05}}, {"quantity": "reverse barrier", "definition": "The energy of the saddle less that of the path's end.", "eV": {"r²SCAN+rVV10": 1.32, "HSE06-D3(BJ)": 1.25, "rev-vdW-DF2": 1.17, "RPBE": 1.14, "ωB97M-V on a cluster": 1.47}, "agreement": "The slab's 3 methods with dispersion span 0.15 eV, or 11% of r²SCAN+rVV10's value.", "zero_point_term_to_add_eV": {"r²SCAN+rVV10": 0.05}}, {"quantity": "adsorption energy", "definition": "The energy of the adsorbed complex less that of the reactants apart. It's negative where the gas binds, before it reacts. Only places near the reacting sites were searched.", "eV": {"r²SCAN+rVV10": -0.52, "HSE06-D3(BJ)": -0.47, "rev-vdW-DF2": -0.48, "RPBE": -0.06, "ωB97M-V on a cluster": -0.48}, "agreement": "The slab's 3 methods with dispersion agree on the sign, and span 0.05 eV, or 10% of r²SCAN+rVV10's value. RPBE, without dispersion, has the same sign as r²SCAN+rVV10.", "zero_point_term_to_add_eV": {"r²SCAN+rVV10": 0.08}}, {"quantity": "reaction energy", "definition": "The energy of the path's end less that of the reactants apart. It's negative where the step releases energy. The product is the minimum in which this path ends, and may not be the lowest.", "eV": {"r²SCAN+rVV10": -0.37, "HSE06-D3(BJ)": -0.23, "rev-vdW-DF2": -0.27, "RPBE": 0.28, "ωB97M-V on a cluster": -0.39}, "agreement": "The slab's 3 methods with dispersion agree on the sign, and span 0.14 eV, or 38% of r²SCAN+rVV10's value. RPBE, without dispersion, has the opposite sign to r²SCAN+rVV10.", "zero_point_term_to_add_eV": {"r²SCAN+rVV10": 0.0}}], "rate_constants": {"about": "log₁₀ of rates in s⁻¹ over one saddle at one site, by harmonic transition-state theory. Each takes its method's energies, and r²SCAN+rVV10's quantum vibrations of the atoms that the zero-point terms cover, with those under 50 cm⁻¹ raised to that. The spread is that of the methods with dispersion. It isn't the whole error, since tunnelling, other paths, anharmonic motion and the other atoms' entropy are left out. None is given where a barrier is too low for the theory, or from a molecule that the method binds by under 3kT. They haven't been checked against measurements, and aren't rates of growth or etching.", "tables": [{"of": "From the gas over the saddle. It's for a free site and an ideal gas at 1 Torr, and holds while adsorbed molecules mostly desorb again. None is given where they would mostly fill the site.", "rates": [{"celsius": 25, "log10_per_second": {"r²SCAN+rVV10": -14.4, "HSE06-D3(BJ)": -15.5, "rev-vdW-DF2": -13.5, "RPBE": -22.3, "ωB97M-V on a cluster": -16.4}, "spread_in_decades": 2.9}, {"celsius": 250, "log10_per_second": {"r²SCAN+rVV10": -7.2, "HSE06-D3(BJ)": -7.9, "rev-vdW-DF2": -6.7, "RPBE": -11.8, "ωB97M-V on a cluster": -8.4}, "spread_in_decades": 1.7}, {"celsius": 600, "log10_per_second": {"r²SCAN+rVV10": -3.3, "HSE06-D3(BJ)": -3.7, "rev-vdW-DF2": -3.0, "RPBE": -6.0, "ωB97M-V on a cluster": -4.0}, "spread_in_decades": 1.0}]}, {"of": "From the adsorbed complex over the saddle. The molecule can desorb instead, so this doesn't rank gases by how readily they react.", "rates": [{"celsius": 25, "log10_per_second": {"r²SCAN+rVV10": -12.5, "HSE06-D3(BJ)": -12.9, "rev-vdW-DF2": -10.9, "RPBE": null, "ωB97M-V on a cluster": -13.9}, "spread_in_decades": 3.0}, {"celsius": 250, "log10_per_second": {"r²SCAN+rVV10": -2.1, "HSE06-D3(BJ)": -2.3, "rev-vdW-DF2": -1.2, "RPBE": null, "ωB97M-V on a cluster": -2.9}, "spread_in_decades": 1.7}, {"celsius": 600, "log10_per_second": {"r²SCAN+rVV10": 3.4, "HSE06-D3(BJ)": 3.3, "rev-vdW-DF2": 3.9, "RPBE": null, "ωB97M-V on a cluster": 2.9}, "spread_in_decades": 1.0}]}, {"of": "Backwards from the path's end over the saddle.", "rates": [{"celsius": 25, "log10_per_second": {"r²SCAN+rVV10": -10.7, "HSE06-D3(BJ)": -9.6, "rev-vdW-DF2": -8.1, "RPBE": -7.7, "ωB97M-V on a cluster": -13.2}, "spread_in_decades": 5.1}, {"celsius": 250, "log10_per_second": {"r²SCAN+rVV10": -0.7, "HSE06-D3(BJ)": -0.1, "rev-vdW-DF2": 0.7, "RPBE": 1.0, "ωB97M-V on a cluster": -2.1}, "spread_in_decades": 2.8}, {"celsius": 600, "log10_per_second": {"r²SCAN+rVV10": 4.6, "HSE06-D3(BJ)": 4.9, "rev-vdW-DF2": 5.4, "RPBE": 5.6, "ωB97M-V on a cluster": 3.7}, "spread_in_decades": 1.7}]}]}, "notes": ["A separate search over sites and conformers found no product of this equation alone that lies more than 0.05 eV below this path's."], "states": {"about": "All of these are r²SCAN+rVV10's, unless a key names another method. An atom's number is its place in the cell, and a bonded neighbour is any atom within about 1.3 times the sum of the covalent radii, which at a saddle can be a mere contact. Energies count from the surface before the step, with any arriving gas far away. An imaginary wavenumber is from DFT's curvature along a direction that the optimiser's model gave, so its size is roughly a lower limit. Stiff vibrations are the harmonic ones above 1300 cm⁻¹, of the atoms around the reacting bonds alone. A slab's gap and edges are those of the whole thin slab at its k-points, surface states and underside included, so they aren't the material's own. Those points omit Γ, so they can overstate even the slab's gap, and serve only to compare states. Where a molecule has no bound empty level, its LUMO is a state of its box. The dipole is the whole cell's, and is positive where its positive end is on top. Bader's charges are left out where their basins were doubtful, and on a slab with covalent bonds between like atoms, where their signs can mislead. Hirshfeld's are on another scale, and are usually several times smaller. ", "in_order": [{"state": "the surface before the step", "is": "a minimum", "lengths_Å": {"Ge50–Si53": 2.46}, "stiff_vibrations_per_cm": [2158, 3785], "bonded_neighbours_Å": {"Ge50": "O80 1.81, Si47 2.40, Si42 2.42, Si53 2.46", "Si53": "H76 1.49, Ge46 2.38, Ge45 2.39, Ge50 2.46"}, "hirshfeld_charges_e": {"Ge50": 0.16, "Si53": 0.07}, "gap_eV": {"r²SCAN+rVV10": 1.66, "HSE06-D3(BJ)": 2.05}, "band_edges_from_the_vacuum_eV": {"r²SCAN+rVV10": {"highest_filled": -5.1, "lowest_empty": -3.44}, "HSE06-D3(BJ)": {"highest_filled": -5.31, "lowest_empty": -3.26}}, "dipole_e_Å": -0.03}, {"state": "the arriving gas", "is": "a molecule of H₂O", "lengths_Å": {"O82–H83": 0.96}, "stiff_vibrations_per_cm": [1629, 3778, 3882], "bonded_neighbours_Å": {"O82": "H83 0.96, H84 0.96", "H83": "O82 0.96"}, "hirshfeld_charges_e": {"O82": -0.31, "H83": 0.15}, "homo_lumo_gap_eV": {"r²SCAN+rVV10": 7.19, "HSE06-D3(BJ)": 7.95}}, {"state": "the adsorbed complex", "is": "a minimum off the path, the lowest that was found with the gas whole, which may lie at another site", "energy_eV": -0.52, "lengths_Å": {"O82–H83": 0.96, "H84–O80": 1.79, "O82–Ge44": 3.18}, "stiff_vibrations_per_cm": [1642, 2159, 3468, 3791, 3813], "bonded_neighbours_Å": {"Ge44": "Si51 2.39, Ge52 2.44, Ge36 2.44, Ge39 2.46", "O80": "H81 0.96, Ge50 1.83", "O82": "H83 0.96, H84 0.98", "H83": "O82 0.96", "H84": "O82 0.98"}, "hirshfeld_charges_e": {"Ge44": 0.01, "O80": -0.29, "O82": -0.28, "H83": 0.14, "H84": 0.1}, "gap_eV": {"r²SCAN+rVV10": 1.66, "HSE06-D3(BJ)": 2.05}, "dipole_e_Å": 0.09}, {"state": "the path's start", "is": "a minimum", "energy_eV": -0.44, "lengths_Å": {"Ge50–O82": 3.33, "Si53–H83": 3.46, "O82–H83": 0.96, "Ge50–Si53": 2.44}}, {"state": "the saddle", "is": "a saddle", "energy_eV": 0.95, "lengths_Å": {"Ge50–O82": 2.12, "Si53–H83": 2.29, "O82–H83": 1.0, "Ge50–Si53": 3.22}, "angles_deg": {"H83–O82–Ge50": 94, "Si53–Ge50–O82": 69, "O82–H83–Si53": 146, "Ge50–Si53–H83": 48}, "stiff_vibrations_per_cm": [1495, 2062, 2996, 3697, 3757], "bonded_neighbours_Å": {"Ge50": "O80 1.83, O82 2.12, Si47 2.39, Si42 2.39", "Si53": "H76 1.51, Ge46 2.38, Ge45 2.38", "O82": "H84 0.97, H83 1.00, Ge50 2.12", "H83": "O82 1.00"}, "hirshfeld_charges_e": {"Ge50": 0.26, "Si53": -0.03, "O82": -0.18, "H83": 0.1}, "gap_eV": {"r²SCAN+rVV10": 1.62, "HSE06-D3(BJ)": 2.02}, "dipole_e_Å": 0.27}, {"state": "the path's end", "is": "a minimum", "energy_eV": -0.37, "lengths_Å": {"Ge50–O82": 1.8, "Si53–H83": 1.48, "O82–H83": 2.5, "Ge50–Si53": 4.25}, "stiff_vibrations_per_cm": [2168, 2236, 3766, 3774], "bonded_neighbours_Å": {"Ge50": "O82 1.80, O80 1.81, Si47 2.38, Si42 2.40", "Si53": "H83 1.48, H76 1.49, Ge46 2.38, Ge45 2.39", "O82": "H84 0.96, Ge50 1.80", "H83": "Si53 1.48"}, "hirshfeld_charges_e": {"Ge50": 0.3, "Si53": 0.13, "O82": -0.31, "H83": -0.07}, "gap_eV": {"r²SCAN+rVV10": 1.7, "HSE06-D3(BJ)": 2.09}, "dipole_e_Å": 0.06}]}, "structures": {"about": "Positions in Å of the reacting groups and the atoms that hold them, with the vacuum along +z. The minima and saddles are r²SCAN+rVV10's. The slab is periodic in its plane, so two bonded atoms may be printed a cell apart.", "the path's start": "Si42 6.96 6.83 13.84; Ge45 9.64 4.23 13.85; Ge46 12.36 6.99 13.97; Si47 9.79 9.63 13.94; Ge50 8.81 7.75 15.08; Si53 10.54 6.02 15.16; H76 10.82 5.60 16.56; O80 8.38 8.08 16.83; O82 11.03 8.42 17.47; H83 11.35 7.73 18.05; H84 10.06 8.35 17.49", "the saddle": "Si42 6.93 6.79 13.81; Ge45 9.68 4.25 13.89; Ge46 12.33 6.94 13.99; Si47 9.84 9.69 13.90; Ge50 8.35 8.24 15.08; Si53 10.60 5.94 15.29; H76 11.33 5.18 16.37; O80 7.04 9.30 15.78; O82 8.79 7.80 17.11; H83 9.37 7.01 16.89; H84 7.98 7.49 17.55", "the path's end": "Si42 6.93 6.83 13.83; Ge45 9.66 4.19 13.87; Ge46 12.38 6.96 13.97; Si47 9.79 9.70 13.91; Ge50 8.24 8.36 15.14; Si53 11.23 5.33 15.27; H76 12.26 4.30 15.59; O80 6.93 9.41 15.81; O82 9.07 7.74 16.60; H83 10.66 5.81 16.55; H84 8.55 7.06 17.05"}, "run_times": ["relaxations with the learned potential PET-MAD and D3(BJ) (81 atoms): 56 s on 8 vCPUs (AMD EPYC).", "search for the step's paths with the learned potential PET-MAD and D3(BJ) (84 atoms): 1,954 s on 16 vCPUs (AMD EPYC).", "starts for a second search with the learned potential PET-MAD and D3(BJ) (84 atoms): 351 s on 8 vCPUs (AMD EPYC).", "searches for saddles and their ends with a learned potential, and not DFT (84 atoms): 54 s on one shared H100.", "single points on a second search's paths with the learned potential PET-MAD and D3(BJ) (84 atoms): 67 s on 4 vCPUs (AMD EPYC).", "search for the lowest product with the learned potential PET-MAD and D3(BJ) (84 atoms): 448 s on 16 vCPUs (AMD EPYC).", "first guesses at the step's saddles with the learned potential PET-MAD and D3(BJ) (84 atoms): 320 s on 16 vCPUs (AMD EPYC).", "relaxations with a learned potential, and not DFT (84 atoms): 27 s on one shared H100.", "checks of the proposed structures with the learned potential PET-MAD and D3(BJ) (84 atoms): 18 s on 8 vCPUs (AMD EPYC).", "single points of a molecule or a capped cluster in HSE06-D3(BJ), ωB97M-V, r²SCAN+rVV10, in a triple-zeta basis, in PySCF, 4 runs (24 to 27 atoms): 347 to 779 s each on 16 vCPUs (AMD EPYC).", "single points of a molecule or a capped cluster in HSE06-D3(BJ), ωB97M-V, r²SCAN+rVV10, in a triple-zeta basis, in PySCF (3 atoms): 12 s on 8 vCPUs (AMD EPYC)."]}